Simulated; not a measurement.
{"property": "capture of carriers at a defect's level", "host": "Hf₀.₅Zr₀.₅O₂ in hafnia's polar orthorhombic form, with Hf and Zr in alternate (001) planes", "formula": "HfZrO4", "space_group": "Pc", "defect": "C on a site of O next to W on a site of Hf", "symbol": "C_O–W_Hf", "level": "(+3/+2)", "lies_on": "site 4 of O's 4 kinds (2 Hf and 2 Zr at a mean 2.19 Å in the crystal)", "method": "Every value is calculated by DFT, and not measured, in our plane-wave PAW DFT code. Each is under its method's name: the screened hybrid HSE06; DD-r²SCAN, which is r²SCAN with a share of 1/ε∞ = 0.205 of unscreened exact exchange; the middle-range hybrid HISS; or plain r²SCAN, whose gap is too narrow. The cell has 144 sites, on r²SCAN's lattice, with one mean-value k-point and smooth cutoffs centred on 510 eV (HSE06 and HISS) and 540 eV (DD-r²SCAN and r²SCAN). Each charge's start came from a search of many sites, shapes and spins in r²SCAN and HSE06, on an earlier build. HSE06 relaxed those starts. To find two states that a downhill path joins, one charge's structure is then given the other charge and relaxed. Each method relaxed both states at those spins, and followed each along the line through the minima, with closed shells kept unpolarised. Lower electronic states were searched for at both minima's structures, and not at the other points. The points take a looser SCF tolerance than the default, which moved a test's energy by under 0.2 meV. Where the carrier leaves its orbital on the defect, the difference of the two curves is extended as a straight line. Levels have Kumagai and Oba's correction (Phys. Rev. B 89, 195205), and count from that method's own band edges. The ions beyond the cell are added, as a second vibration that a point charge displaces, to the relaxation energies, Huang–Rhys factors, light, barriers and cross-sections. Cross-sections follow Alkauskas, Yan and Van de Walle (Phys. Rev. B 90, 075202), on each method's anharmonic curves. All take HSE06's electron–phonon coupling with the bands within 26 meV of the edge, uncorrected for the cell's charge, and a point charge's Sommerfeld factor at HSE06's harmonic mean mass. That analysis is by our own code. There is no spin–orbit coupling, dispersion term, vibrational entropy or narrowing of the gap by vibrations.", "lab_check": {"result": "This kind missed most of the marks that were set before it was compared with measurements. Only its levels passed. The figures are HSE06's, mostly for Si, Ge and GaN, and no gate oxide or silicon nitride was checked.", "levels": "Passed in HSE06 and DD-r²SCAN, and missed in the other two. 55 of 57 were found, and missed by 0.13 eV on average (10% of the gap), and by up to 0.67. DD-r²SCAN's missed by 0.13, HISS's by 0.18 and r²SCAN's by 0.28. Differences within a host missed by 0.14 eV, which is 90% of their mean size, though those over 0.2 eV had the right sign in 93% of pairs. The only three in oxides (Ga₂O₃ and ZnO) were all about 0.4 eV too shallow (34 to 71% of their depth). HSE06's gaps of GaN and AlN are 8% too narrow, and the other hybrids' 5 to 16% too wide. Oxides' gaps may be further off.", "relaxation_energies": "Missed. 20 were too large by 0.17 eV on average (53% of the measured mean), as an offset and not a factor, and the other hybrids' were larger still. In GaN about 0.07 eV of that comes from how the measured ones are defined. Changes within a host were good to 28%, and those over 0.1 eV had the right sign in 96% of pairs. Ten phonon energies were 37% too low, largely as they leave out the ions beyond the cell.", "light": "Missed. All 16 energies were too low, by 0.45 eV on average (17%; DD-r²SCAN's missed by 12% and HISS's by 11%) and by up to 1.3 in ZnO, though changes over 0.2 eV within a host all had the right sign. Ten widths in GaN were within 11% on average, but their order was unreliable.", "cross_sections": "Missed badly. 30 of 44 got a value. The 16 that release under three times their relaxation energy were off by a median factor of 10, and by up to 10⁵. The other 14 were off by a median factor of about 6,000, and by up to 10¹⁰ or more, nearly all too low, as were all 7 at attractive centres.", "barriers": "Missed. The cross-sections' own had a value for only 11, which missed by 0.02 eV on average, or as much as their size. Of the 16 classical barriers on the curves, 8 were under 0.1 eV, and the rest were 0.12 to 2.3 eV. So a high barrier or a small cross-section here doesn't show that the real capture is slow."}, "known_error": "A random sample, of 69 levels of 25 defects, was repeated in HSE06 in a cell about twice as large, at one k-point. In gaps over 2 eV the levels moved by 0.3% of the gap on average, the relaxation energies by 1.5% of their mean and the barriers by 5% of theirs. In narrower gaps those were 1.3%, 7% and 27%, the last mostly in a few cases. Cross-sections typically moved under twofold, but at worst by over 10⁵ (in Ge). By the later, fuller set of those repeats, about one in nine distances between the minima, and one in seven Huang–Rhys factors, moved by 10% or more. Searching 26 crossings in all coordinates changed their barriers by about 20% of their mean, and lowered 5 by over 0.1 eV. In a small cell, VASP's HSE06 repeated 172 sums of the two relaxation energies to 0.3% of their mean in the wider gaps, and to 0.5% in the narrower. In one more it ended in another electronic state, and was 55% higher. A barrier that rests on an extended curve is rough. Searching 61 defects again, with three times the random moves, found a lower state at 7 of their 183 stable charges (4%).", "definitions": "Q is the mass-weighted distance along the straight line from the higher charge's minimum (x = 0) to the lower's (x = 1). A charge's relaxation energy is its energy at the other's structure above its own minimum. Its phonon energy is from the cell's curvature along Q about that minimum, and its Huang–Rhys factor counts the phonons in its relaxation. A barrier on the curves is the least classical energy at which the two states meet, with the carrier at its band's edge. Tunnelling or a crossing off the line can make a real activation energy far lower, and a repulsive centre's field adds to it. Marcus's is (released − λ)²/4λ, for the mean relaxation energy λ, where the two are within twofold. A capture is inverted if it releases more than the final charge's relaxation energy. Light's energies are vertical ones, between the level and that band's edge. They're given where they lie in the gap and both charges keep the carrier on the defect, and don't show that it glows. A width is at half height, for a Gaussian. It takes one vibration along the line for all those in the cell, and so is narrower than they would give wherever soft and stiff ones both take part. A cross-section is for direct capture by many phonons alone, into one final structure, and is the coefficient over √(3kT/m), with the density-of-states mass. It leaves out capture through excited or hydrogen-like states, other vibrations, Auger capture and light, so a real one can be far larger. The carrier is taken to be in its band, though many oxides trap holes by themselves. A host's atom between the sites, with an empty site beside it, has sometimes just swung aside by about 1 Å, with its bonds whole. A small v is a vacancy.", "notes_with_values_in_HSE06_unless_they_name_another_method": ["In this host HSE06 traps a hole with no defect, about 0.35 eV from its band's edge. So a defect binds one only by as much as its level is deeper than that.", "Some of these results are doubtful; see the notes after them."], "band_gap_eV": {"HSE06": 5.62, "DD-r²SCAN": 6.33, "HISS": 6.49, "r²SCAN": 4.47}, "level_above_valence_band_eV": {"HSE06": 2.24, "DD-r²SCAN": 2.62, "HISS": 2.8, "r²SCAN": 1.52}, "distance_between_the_minima_u½Å": {"HSE06": 2.46, "DD-r²SCAN": 2.45, "HISS": 2.44, "r²SCAN": 2.45}, "longest_move_of_an_atom_Å": {"HSE06": 0.1, "DD-r²SCAN": 0.1, "HISS": 0.11, "r²SCAN": 0.1}, "part_of_each_relaxation_energy_from_ions_beyond_the_cell_eV": 0.29, "states": [{"charge": 3, "net_spin_μB": 1, "structure_in_HSE06": "One C lies between the sites, with 1 O at 1.31 Å, 1 W at 1.94 Å and 1 Hf at 2.37 Å. One W lies 0.45 Å from a 7-fold site of Hf, with 5 O at 1.87 to 2.09 Å and 1 C at 1.94 Å. A 4-fold site of O is empty, 1.22 Å from the C and 2.40 Å from the W. Those two atoms are 1.94 Å apart. Of the host's other atoms, these have drawn together: Hf–O from 3.28 to 2.58 Å.", "relaxation_energy_eV": {"HSE06": 1.02, "DD-r²SCAN": 1.05, "HISS": 1.11, "r²SCAN": 0.96}, "phonon_energy_meV": {"HSE06": 32, "DD-r²SCAN": 32, "HISS": 34, "r²SCAN": 31}, "Huang_Rhys_factor": {"HSE06": 27.0, "DD-r²SCAN": 27.0, "HISS": 28.0, "r²SCAN": 25.0}}, {"charge": 2, "net_spin_μB": 0, "structure_in_HSE06": "One C lies between the sites, with 1 O at 1.37 Å, 1 W at 1.84 Å and 1 Hf at 2.36 Å. One W lies 0.39 Å from a 7-fold site of Hf, with 1 C at 1.84 Å and 5 O at 1.89 to 2.12 Å. A 4-fold site of O is empty, 1.17 Å from the C and 2.29 Å from the W. Those two atoms are 1.84 Å apart. Of the host's other atoms, these have drawn together: Hf–O from 3.28 to 2.70 Å.", "relaxation_energy_eV": {"HSE06": 1.02, "DD-r²SCAN": 1.05, "HISS": 1.11, "r²SCAN": 0.95}, "phonon_energy_meV": {"HSE06": 32, "DD-r²SCAN": 33, "HISS": 35, "r²SCAN": 31}, "Huang_Rhys_factor": {"HSE06": 26.0, "DD-r²SCAN": 27.0, "HISS": 27.0, "r²SCAN": 25.0}}], "electron_capture": {"reaction": "C_O–W_Hf(+3) + e⁻ → C_O–W_Hf(+2)", "centre": "attractive", "energy_released_eV": {"HSE06": 3.38, "DD-r²SCAN": 3.72, "HISS": 3.7, "r²SCAN": 2.95}, "Marcus's_barrier_eV": {"HSE06": 1.36, "DD-r²SCAN": 1.68, "HISS": 1.51, "r²SCAN": 1.04}, "emitted_light_eV": {"HSE06": 2.36, "DD-r²SCAN": 2.66, "HISS": 2.59, "r²SCAN": 1.99}, "its_width_at_0_K_eV": {"HSE06": 0.51, "DD-r²SCAN": 0.51, "HISS": 0.53, "r²SCAN": 0.49}, "absorbed_light_that_frees_the_carrier_eV": {"HSE06": 4.41, "DD-r²SCAN": 4.77, "HISS": 4.8, "r²SCAN": 3.9}, "doubts_on_the_cross_section": "In HSE06 the capture releases over three times its relaxation energy, where one vibration gives far too little, and other routes usually take over. An attractive centre often captures much faster through its hydrogen-like states.", "direct_multiphonon_cross_section_at_300_K_cm²": {"HSE06": "under 1e-24", "DD-r²SCAN": "under 1e-24", "HISS": "under 1e-24", "r²SCAN": "under 1e-24"}, "in_HSE06": {"coupling_eV_per_u½Å": 0.0028, "coupling_taken_at": "C_O–W_Hf(+2)", "Sommerfeld_factor_at_300_K": 28.0}}, "hole_capture": {"reaction": "C_O–W_Hf(+2) + h⁺ → C_O–W_Hf(+3)", "centre": "repulsive", "energy_released_eV": {"HSE06": 2.24, "DD-r²SCAN": 2.62, "HISS": 2.8, "r²SCAN": 1.52}, "barrier_on_the_curves_eV": {"r²SCAN": 0.09}, "Marcus's_barrier_eV": {"HSE06": 0.36, "DD-r²SCAN": 0.58, "HISS": 0.65, "r²SCAN": 0.08}, "emitted_light_eV": {"HSE06": 1.21, "DD-r²SCAN": 1.56, "HISS": 1.69, "r²SCAN": 0.56}, "its_width_at_0_K_eV": {"HSE06": 0.51, "DD-r²SCAN": 0.52, "HISS": 0.53}, "absorbed_light_that_frees_the_carrier_eV": {"HSE06": 3.26, "DD-r²SCAN": 3.67, "HISS": 3.91, "r²SCAN": 2.47}, "direct_multiphonon_cross_section_at_300_K_cm²": {"HSE06": 6.7e-23, "DD-r²SCAN": "under 1e-24", "HISS": "under 1e-24", "r²SCAN": 4.4e-20}, "in_HSE06": {"coupling_eV_per_u½Å": 0.006, "coupling_taken_at": "C_O–W_Hf(+3)", "Sommerfeld_factor_at_300_K": 0.00048, "coefficient_at_300_K_cm³_per_s": 4.9e-16, "cross_section_cm²": {"150 K": 1.2e-24, "450 K": 9.3e-22}, "its_activation_energy_near_300_K_eV": 0.16}}, "agreement_between_methods": {"the_level_lies": {"in the gap's lower half": "HSE06, DD-r²SCAN, HISS and r²SCAN"}, "the_lower_barrier_on_the_curves_is": {"the hole's": "HSE06, DD-r²SCAN, HISS and r²SCAN"}, "the_electron's_capture_is": {"inverted": "HSE06, DD-r²SCAN, HISS and r²SCAN"}, "the_hole's_capture_is": {"inverted": "HSE06, DD-r²SCAN, HISS and r²SCAN"}, "range_of_λ_among_the_hybrids_as_percent_of_its_mean": 8}, "atoms_in_HSE06": {"orbital_that_takes_the_carrier": "By Löwdin's projections at x = 0.5 and one k-point, which can make like atoms differ, it has 33% on W1 (mostly d), 30% on C1 (mostly p), 7% on O3 (mostly p) and 7% on O1 (mostly p), and 1% on the half of the atoms that is furthest from the defect.", "bonds_and_near_distances_that_change_most_Å_from_+3_to_+2": ["Zr1–O11 2.979 → 3.114", "Hf1–O10 2.583 → 2.704", "C1–W1 1.938 → 1.838", "Zr3–O3 2.252 → 2.162", "O3–W1 1.899 → 1.982", "Zr1–O6 2.385 → 2.305"], "columns": "atom | place at x = 0, in Å from the defect's middle | move to x = 1, in Å | moments at x = 0 and 1, in μB | Bader charges likewise", "nearest_atoms": ["C1 | -0.49 -0.31 -0.43 | -0.01 0.05 0.06 | 0.32 0.00 | -0.04 -0.33", "W1 | 1.11 0.77 -0.34 | -0.07 -0.04 0.05 | 0.30 0.00 | 2.83 2.64", "O1 | -1.07 -0.60 -1.57 | 0.01 0.00 -0.01 | 0.08 0.00 | -1.32 -1.30", "O2 | 1.28 1.51 1.37 | -0.04 -0.04 0.07 | 0.01 0.00 | -1.26 -1.28", "O3 | 0.05 2.14 -1.12 | -0.01 0.07 -0.02 | 0.07 0.00 | -1.25 -1.31", "O4 | 2.56 1.62 -1.27 | -0.04 0.01 -0.01 | 0.01 0.00 | -1.28 -1.31", "O5 | 1.71 -0.64 -1.69 | 0.02 -0.03 0.01 | 0.03 0.00 | -1.32 -1.34", "O6 | 2.06 -0.71 0.80 | 0.03 -0.03 0.03 | 0.03 0.00 | -1.36 -1.37", "Zr1 | 0.54 -1.93 2.16 | -0.01 0.06 -0.09 | 0.01 0.00 | 2.74 2.73", "O7 | -0.80 -0.47 3.10 | 0.01 0.02 0.00 | 0.00 0.00 | -1.41 -1.41", "Hf1 | -2.10 -2.05 -0.34 | 0.02 0.03 -0.04 | 0.01 0.00 | 2.72 2.72", "Zr2 | -2.29 0.66 2.14 | 0.01 -0.01 -0.04 | 0.01 0.00 | 2.73 2.73", "O8 | -1.27 -2.76 1.40 | -0.02 0.02 -0.02 | 0.00 0.00 | -1.37 -1.38", "O9 | -3.18 -0.72 0.82 | -0.03 -0.03 -0.01 | 0.00 0.00 | -1.39 -1.39", "Zr3 | 0.48 3.23 -3.04 | 0.00 -0.02 0.04 | 0.01 0.00 | 2.75 2.75", "O10 | -3.80 -3.35 1.11 | -0.04 -0.04 0.05 | 0.00 0.00 | -1.39 -1.39", "O11 | 2.46 -3.48 3.82 | 0.03 -0.03 0.03 | 0.00 0.00 | -1.38 -1.38"]}, "curves_in_HSE06": {"columns": "x | Q in u½Å | the cell's energy in eV above its own minimum, of C_O–W_Hf(+3) | of C_O–W_Hf(+2). Brackets mark a point that the curve leaves out, as one charge's electrons are changing their state there or before it, and a dash one that wasn't obtained.", "points": ["-1.92 | -4.73 | 2.588 | (5.484)", "-1.40 | -3.45 | 1.394 | 3.895", "-0.91 | -2.24 | 0.597 | 2.560", "-0.44 | -1.08 | 0.139 | 1.488", "0.00 | 0.00 | 0.000 | 0.735", "0.25 | 0.62 | 0.046 | 0.418", "0.75 | 1.85 | 0.414 | 0.047", "1.00 | 2.46 | 0.737 | 0.000", "1.43 | 3.52 | 1.511 | 0.145", "1.87 | 4.62 | 2.589 | 0.607", "2.32 | 5.72 | (3.903) | 1.408", "2.78 | 6.85 | – | 2.609"]}, "host_crystal": {"primitive_cell_Å": ["0.0000 5.0511 0.0000", "-0.0077 0.0000 5.0781", "5.2654 0.0000 -0.0080"], "supercell_matrix": [[-2, 1, -1], [1, -2, -1], [-1, -2, 1]], "nearest_image_Å": 12.5, "means_over_directions_in_r²SCAN": {"optical_permittivity": 4.88, "static_permittivity": 23.6, "mean_longitudinal_optical_phonon_meV": 83}, "masses_of_one_band_and_valley_in_HSE06": {"electron": {"density_of_states": 1.8, "harmonic_mean": 1.8}, "hole": {"density_of_states": 2.5, "harmonic_mean": 1.7}}}, "notes_on_the_results": {"notes_with_values_in_HSE06_unless_they_name_another_method": ["This C_O–W_Hf(+3) lies 0.16 eV above the lowest that was found at that charge, which lies on site 3 of O's 4 kinds (2 Hf and 2 Zr at a mean 2.19 Å in the crystal). The level between the two charges' lowest states, which needs a change of site, is at 2.39 eV from the valence band's edge.", "In C_O–W_Hf(+3), C has left its site.", "C_O–W_Hf(+3) is never the lowest charge (a negative U), by at least 0.43 eV: +6 and 0 are equal at 2.52 eV from the valence band's edge, though their lowest states and its own aren't all on one kind of site.", "In C_O–W_Hf(+2), C has left its site.", "C_O–W_Hf(+2) is never the lowest charge (a negative U), by at least 0.30 eV: +6 and 0 are equal at 2.52 eV from the valence band's edge, though their lowest states and its own aren't all on one kind of site."]}, "run_times": ["HSE06 relaxation and search for lower electronic states in our DFT code, 4 runs (144 atoms): 35 to 46 s each on one H100.", "HSE06 in our DFT code: both charges' relaxations, the points of both curves, and the searches for lower electronic states (144 atoms): 283 s on one H100.", "HSE06 relaxation of the perfect supercell, and band edges in the primitive cell, in our DFT code (144 atoms): 24 s on one H200.", "HSE06 electron–phonon couplings with the band edges in our DFT code (144 atoms): 149 s on one H100.", "DD-r²SCAN in our DFT code: both charges' relaxations, the points of both curves, and the searches for lower electronic states (144 atoms): 377 s on one H100.", "DD-r²SCAN relaxation of the perfect supercell, and band edges in the primitive cell, in our DFT code (144 atoms): 24 s on one H200.", "HISS in our DFT code: both charges' relaxations, the points of both curves, and the searches for lower electronic states (144 atoms): 403 s on one H100.", "HISS relaxation of the perfect supercell, and band edges in the primitive cell, in our DFT code (144 atoms): 34 s on one H200.", "r²SCAN in our DFT code: both charges' relaxations, the points of both curves, and the searches for lower electronic states (144 atoms): 1,335 s on 32 vCPUs (Intel Xeon 6975P-C).", "r²SCAN relaxation of the perfect supercell, and band edges in the primitive cell, in our DFT code (144 atoms): 17 s on 32 vCPUs (AMD EPYC)."]}